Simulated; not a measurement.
{"material": "amorphous Ga₀.₈Ti₀.₂O₁.₆ on 4H-SiC", "family": "amorphous insulators on GaN and silicon carbide", "design": {"channel": "4H-SiC", "host": "Ga", "guest": "Ti", "share": 0.2, "nitrogen": 0}, "what": "one cell of amorphous Ga₀.₈Ti₀.₂O₁.₆", "formula": "Ga36Ti9O72", "method": "Quenched from the melt with the learned potential PET-MAD, which also gave the vibrations, and relaxed with its cell in r²SCAN (our DFT code). The gap with vibrations is from one snapshot, so its difference from the gap at rest is noisy. A gap is at Γ. It passes over one filled level for every 20 anions, and up to as many empty ones that are spread over fewer than ten atoms. The optical permittivity is from r²SCAN in VASP.", "check_against_measurements": {"summary": "Barriers for holes were compared with 18 photoemission values from three groups, mostly of simple oxides on GaN. A change of insulator within one group's values was 0.63 eV off, against 1.03 eV for predicting no change, but among the metal oxides alone it was hardly better than predicting no change. Barriers for electrons failed the same check (1.6 eV off, no better than no change), and oxynitrides, the interface's own dipole and the other properties are unchecked.", "properties": {"barrier for holes": {"bar": "missed, with an error in a change of 0.63 eV, where 0.5 was allowed and predicting no change gives 1.03", "least_change_taken_as_resolved": "0.65 eV"}}, "failed": {"barrier for electrons": "an error in a change of 1.63 eV, against a bar of 0.50 and 1.60 for predicting no change"}}, "known_limit": "Against 12 measured cases on GaN and SiC, ten of this method's conduction edges were within about 0.8 eV, as often high as low. MgO's was about 3 eV too low, and that of an oxide of Al and Ti 1.5 eV too high. So a change in the barrier for electrons between insulators was no better than predicting none.", "caveats": ["By our own rule, a cell is partly crystallised if its cations' strongest Bragg peak is over half a perfect crystal's. Glassy ones have 0.15 to 0.4 of it, and some lie between.", "The hybrid's gaps of these glasses can miss those of real films by about 2 eV either way. Silica's is 9.9 eV against a measured 8.9 (Afanas'ev and Stesmans, 2000), and MgO's barriers on GaN are 2.3 eV for holes and 0.1 for electrons, against a measured 1.2 and 2.8 (Supardan and colleagues, 2019)."], "quench_ps": 15.3, "partly_crystallised": false, "density_g_cm3": 4.576, "optical_permittivity_zz": 3.591, "gap_ev": {"r2scan": 3.227, "hse06": 4.361, "dielectric_dependent_pbe0": 5.388, "dielectric_dependent_pbe0_with_vibrations": 4.98}, "cations": {"Ga": {"anions_around": 4.528, "median_bond_angstrom": 1.895}, "Ti": {"anions_around": 5.222, "median_bond_angstrom": 1.939}}, "largest_force_left_ev_angstrom": 0.021, "structure_from_learned_potential": {"lattice_angstrom": [[11.45, 0.0, 0.0], [0.0, 11.45, 0.0], [0.0, 0.0, 11.45]], "sites_fractional": [["O", 0.7147, 0.7435, 0.9224], ["O", 0.9398, 0.0203, 0.5517], ["O", 0.3498, 0.5061, 0.52], ["O", 0.1418, 0.7655, 0.1559], ["O", 0.747, 0.983, 0.6567], ["O", 0.4422, 0.4615, 0.2635], ["O", 0.1455, 0.834, 0.9021], ["Ga", 0.9975, 0.2141, 0.4339], ["O", 0.5529, 0.9374, 0.8266], ["O", 0.8305, 0.187, 0.4077], ["O", 0.8643, 0.3172, 0.77], ["O", 0.7273, 0.8371, 0.1277], ["O", 0.4181, 0.7189, 0.1648], ["O", 0.7109, 0.5, 0.7479], ["Ga", 0.16, 0.8809, 0.0539], ["O", 0.5273, 0.9631, 0.0449], ["Ga", 0.46, 0.7494, 0.7366], ["Ga", 0.8739, 0.8862, 0.6582], ["O", 0.4015, 0.0596, 0.4706], ["Ti", 0.0565, 0.9286, 0.4531], ["O", 0.069, 0.709, 0.7355], ["Ga", 0.7276, 0.4647, 0.1327], ["Ti", 0.3166, 0.3846, 0.6155], ["Ga", 0.8581, 0.2526, 0.1035], ["Ga", 0.2524, 0.142, 0.0549], ["O", 0.1383, 0.5173, 0.1006], ["Ga", 0.4212, 0.9182, 0.401], ["O", 0.8759, 0.0855, 0.1513], ["O", 0.7574, 0.3697, 0.5372], ["Ga", 0.4592, 0.5707, 0.1554], ["Ga", 0.6993, 0.6683, 0.7743], ["Ga", 0.9735, 0.5155, 0.051], ["O", 0.3141, 0.9061, 0.2823], ["O", 0.054, 0.212, 0.2747], ["Ti", 0.7172, 0.3077, 0.3604], ["Ti", 0.4179, 0.977, 0.1672], ["Ga", 0.6487, 0.8851, 0.9768], ["O", 0.1848, 0.4216, 0.3339], ["O", 0.9737, 0.9526, 0.7692], ["O", 0.7882, 0.3846, 0.9985], ["Ga", 0.9911, 0.2787, 0.8657], ["O", 0.103, 0.1811, 0.8121], ["Ga", 0.8291, 0.7322, 0.0422], ["O", 0.7481, 0.0015, 0.9205], ["O", 0.0486, 0.4212, 0.912], ["Ga", 0.4118, 0.9562, 0.9157], ["O", 0.3279, 0.3247, 0.7811], ["O", 0.6291, 0.1111, 0.5379], ["O", 0.1086, 0.6186, 0.5157], ["Ga", 0.2704, 0.1668, 0.774], ["Ga", 0.33, 0.4994, 0.3603], ["Ga", 0.6667, 0.0452, 0.7832], ["Ga", 0.2274, 0.7301, 0.8046], ["O", 0.8444, 0.5921, 0.1239], ["O", 0.6627, 0.7322, 0.3689], ["O", 0.3662, 0.1226, 0.1659], ["O", 0.2033, 0.5727, 0.8626], ["Ga", 0.8834, 0.0221, 0.0001], ["O", 0.317, 0.9202, 0.0509], ["O", 0.6507, 0.2042, 0.7964], ["Ga", 0.11, 0.4628, 0.4739], ["Ga", 0.514, 0.5175, 0.9312], ["O", 0.7306, 0.2885, 0.1973], ["O", 0.7594, 0.949, 0.3921], ["O", 0.4315, 0.7909, 0.4925], ["O", 0.3267, 0.1022, 0.9116], ["Ga", 0.1145, 0.3486, 0.2022], ["Ga", 0.0393, 0.087, 0.6873], ["O", 0.3275, 0.2597, 0.5144], ["O", 0.9588, 0.8125, 0.5337], ["O", 0.1203, 0.0422, 0.0833], ["O", 0.2046, 0.0681, 0.6604], ["O", 0.958, 0.6377, 0.9325], ["Ti", 0.2222, 0.4596, 0.985], ["O", 0.5141, 0.3482, 0.63], ["Ga", 0.6803, 0.8681, 0.2772], ["O", 0.1909, 0.8571, 0.4897], ["Ga", 0.0238, 0.0648, 0.2139], ["O", 0.5968, 0.5405, 0.0727], ["O", 0.9759, 0.3783, 0.4551], ["Ti", 0.4979, 0.1894, 0.5338], ["O", 0.5382, 0.9433, 0.2879], ["O", 0.7262, 0.4699, 0.2994], ["O", 0.9637, 0.5076, 0.6779], ["Ti", 0.9004, 0.3681, 0.6147], ["O", 0.931, 0.863, 0.9988], ["Ga", 0.2569, 0.1126, 0.5148], ["O", 0.9137, 0.1815, 0.9646], ["O", 0.2042, 0.2991, 0.0673], ["Ga", 0.7234, 0.3515, 0.8527], ["O", 0.981, 0.2241, 0.6059], ["Ga", 0.5708, 0.7192, 0.505], ["O", 0.3634, 0.8205, 0.84], ["O", 0.1165, 0.0923, 0.4466], ["O", 0.9646, 0.3766, 0.1422], ["O", 0.3742, 0.5048, 0.0145], ["O", 0.4361, 0.1444, 0.6924], ["O", 0.1637, 0.3956, 0.612], ["Ga", 0.2591, 0.7103, 0.5147], ["Ga", 0.043, 0.5575, 0.8121], ["Ga", 0.6361, 0.4502, 0.612], ["Ga", 0.2769, 0.7519, 0.2334], ["O", 0.603, 0.7536, 0.6591], ["Ga", 0.4962, 0.2695, 0.7788], ["O", 0.6099, 0.5627, 0.503], ["O", 0.5749, 0.277, 0.4036], ["Ti", 0.9648, 0.6598, 0.5863], ["O", 0.5589, 0.3732, 0.8869], ["O", 0.5304, 0.6289, 0.8229], ["O", 0.0174, 0.9351, 0.3041], ["Ti", 0.7773, 0.054, 0.4985], ["Ga", 0.7361, 0.5901, 0.3972], ["O", 0.3156, 0.6961, 0.6679], ["O", 0.8643, 0.6007, 0.4854], ["Ga", 0.9947, 0.8052, 0.8552], ["O", 0.8447, 0.7335, 0.717], ["O", 0.279, 0.6545, 0.3618]]}, "structure_after_r2scan": {"lattice_angstrom": [[11.429, -0.203, -0.069], [-0.203, 11.286, -0.085], [-0.069, -0.085, 11.519]], "sites_fractional": [["O", 0.7128, 0.7337, 0.9308], ["O", 0.9367, 0.0191, 0.5529], ["O", 0.3563, 0.5152, 0.5236], ["O", 0.1371, 0.7642, 0.1539], ["O", 0.7443, 0.9852, 0.6589], ["O", 0.4446, 0.4688, 0.2677], ["O", 0.1441, 0.8399, 0.8973], ["Ga", 0.9965, 0.2167, 0.4311], ["O", 0.5234, 0.9353, 0.7998], ["O", 0.8293, 0.1862, 0.4056], ["O", 0.8611, 0.3155, 0.7674], ["O", 0.7347, 0.8303, 0.1355], ["O", 0.4155, 0.7206, 0.1627], ["O", 0.7181, 0.5011, 0.7478], ["Ga", 0.1519, 0.88, 0.0514], ["O", 0.5259, 0.9522, 0.0363], ["Ga", 0.4693, 0.7691, 0.7486], ["Ga", 0.8693, 0.8891, 0.6577], ["O", 0.3997, 0.0613, 0.4649], ["Ti", 0.0516, 0.9294, 0.4508], ["O", 0.0719, 0.7058, 0.7367], ["Ga", 0.7265, 0.4622, 0.1351], ["Ti", 0.3208, 0.3876, 0.6137], ["Ga", 0.8542, 0.2494, 0.1004], ["Ga", 0.2553, 0.1405, 0.0541], ["O", 0.143, 0.5168, 0.1023], ["Ga", 0.4296, 0.9206, 0.3953], ["O", 0.8714, 0.0815, 0.1428], ["O", 0.7553, 0.3673, 0.5352], ["Ga", 0.4596, 0.5717, 0.1539], ["Ga", 0.6996, 0.6682, 0.7764], ["Ga", 0.9751, 0.5115, 0.0534], ["O", 0.3184, 0.9092, 0.2787], ["O", 0.0527, 0.211, 0.2742], ["Ti", 0.7155, 0.3053, 0.3588], ["Ti", 0.4207, 0.9789, 0.1643], ["Ga", 0.6533, 0.8714, 0.9984], ["O", 0.1887, 0.4225, 0.3351], ["O", 0.9699, 0.9598, 0.7709], ["O", 0.788, 0.383, 0.9999], ["Ga", 0.9876, 0.2755, 0.8619], ["O", 0.1031, 0.1849, 0.81], ["Ga", 0.8375, 0.7248, 0.0403], ["O", 0.7361, 0.9878, 0.9169], ["O", 0.0467, 0.419, 0.9153], ["Ga", 0.4046, 0.9493, 0.9169], ["O", 0.331, 0.3256, 0.7773], ["O", 0.6271, 0.1109, 0.5362], ["O", 0.1131, 0.6224, 0.5166], ["Ga", 0.2695, 0.1661, 0.7729], ["Ga", 0.3343, 0.5078, 0.3642], ["Ga", 0.6542, 0.0358, 0.7816], ["Ga", 0.2311, 0.7301, 0.8094], ["O", 0.8496, 0.589, 0.1277], ["O", 0.6612, 0.7296, 0.3719], ["O", 0.3763, 0.1272, 0.16], ["O", 0.2043, 0.5705, 0.8626], ["Ga", 0.8786, 0.0193, 0.989], ["O", 0.3104, 0.9266, 0.0537], ["O", 0.6455, 0.1979, 0.8003], ["Ga", 0.1138, 0.4643, 0.4727], ["Ga", 0.5177, 0.5219, 0.9303], ["O", 0.7293, 0.2859, 0.1957], ["O", 0.7603, 0.9457, 0.3993], ["O", 0.4369, 0.7945, 0.4876], ["O", 0.3252, 0.1001, 0.9089], ["Ga", 0.1179, 0.3479, 0.2017], ["Ga", 0.0377, 0.09, 0.6841], ["O", 0.3276, 0.261, 0.5118], ["O", 0.9597, 0.8123, 0.5396], ["O", 0.1174, 0.0431, 0.0836], ["O", 0.2002, 0.0684, 0.6569], ["O", 0.958, 0.6332, 0.9362], ["Ti", 0.2228, 0.459, 0.9858], ["O", 0.5164, 0.3477, 0.6298], ["Ga", 0.6826, 0.8642, 0.2813], ["O", 0.1904, 0.8666, 0.4839], ["Ga", 0.0177, 0.0623, 0.2102], ["O", 0.5987, 0.5419, 0.0755], ["O", 0.9756, 0.3811, 0.4543], ["Ti", 0.4969, 0.1909, 0.5329], ["O", 0.5452, 0.9455, 0.283], ["O", 0.7282, 0.4694, 0.3013], ["O", 0.9681, 0.5058, 0.6796], ["Ti", 0.8985, 0.3681, 0.614], ["O", 0.9321, 0.8628, 0.9944], ["Ga", 0.2559, 0.1087, 0.5127], ["O", 0.9049, 0.1793, 0.9576], ["O", 0.2063, 0.2976, 0.0682], ["Ga", 0.7236, 0.3493, 0.8532], ["O", 0.9786, 0.2263, 0.604], ["Ga", 0.5709, 0.7182, 0.5099], ["O", 0.3706, 0.7924, 0.8747], ["O", 0.1115, 0.0953, 0.4466], ["O", 0.9673, 0.3719, 0.142], ["O", 0.3773, 0.5041, 0.0123], ["O", 0.4321, 0.1433, 0.6863], ["O", 0.1682, 0.3978, 0.6089], ["Ga", 0.2657, 0.7246, 0.5151], ["Ga", 0.0431, 0.5558, 0.8168], ["Ga", 0.6407, 0.4514, 0.6126], ["Ga", 0.2742, 0.7515, 0.2293], ["O", 0.6106, 0.7563, 0.6608], ["Ga", 0.4958, 0.2688, 0.7775], ["O", 0.6099, 0.5615, 0.5051], ["O", 0.5717, 0.2764, 0.4006], ["Ti", 0.9744, 0.6594, 0.5895], ["O", 0.5617, 0.3761, 0.885], ["O", 0.5325, 0.6279, 0.8162], ["O", 0.0082, 0.9338, 0.3028], ["Ti", 0.7745, 0.0571, 0.5024], ["Ga", 0.7363, 0.5901, 0.4025], ["O", 0.3192, 0.7268, 0.6698], ["O", 0.8624, 0.5975, 0.4964], ["Ga", 0.991, 0.8077, 0.8463], ["O", 0.8506, 0.7418, 0.7333], ["O", 0.2773, 0.661, 0.3622]]}, "run_times": ["r²SCAN and HSE06 on the channel's crystal in our DFT code (8 atoms): 8 s on 16 vCPUs (Intel Xeon).", "melt, quench and vibrations of the glass with PET-MAD, 6 runs (117 atoms): 940 to 2,335 s each on 4 vCPUs (AMD EPYC, Intel Xeon).", "r²SCAN relaxation of the glass in our DFT code, 6 runs (117 atoms): 275 to 607 s each on 16 vCPUs (Intel Xeon).", "levels of the glass in our DFT code, once with HSE06 and twice with dielectric-dependent PBE0, 6 runs (117 atoms): 354 to 518 s each on 16 vCPUs (AMD EPYC, Intel Xeon).", "melt and quench of the insulator on the channel with PET-MAD, 10 runs (284 atoms): 1,188 to 1,996 s each on 16 vCPUs (AMD EPYC).", "r²SCAN relaxation of the stack in our DFT code, 10 runs (380 atoms): 210 to 514 s each on 16 vCPUs (Intel Xeon)."]}